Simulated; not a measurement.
{"formula": "Nb3SeBr3Cl4", "space_group": "P3m1", "property": "spin–orbit splittings at the band edges", "method": {"name": "r²SCAN with spin–orbit coupling", "program": "dft", "known_error": "In our tests on 11 semiconductors with no atom heavier than tellurium, r²SCAN's split-off energies were typically 5% under the measured ones (in Carrier and Wei, arXiv:cond-mat/0403409), while its gaps are usually too narrow, and its spin splittings have had only one test against measurement (Sakano et al., arXiv:1205.3005)."}, "notes": ["The bands, and so the gap, were made self-consistent with spin–orbit coupling, with no atom moved."], "caution": "The crystal's structure or ground state is in some doubt; see the notes after the results.", "structure": {"cell": {"a": 6.987, "c": 6.278}, "sites": [["Nb", "3d", 0.1367, 0.8633, 0], ["Se", "1a", 0, 0, 0.3], ["Br", "3d", 0.5022, 0.4978, 0.2331], ["Cl", "1b", "1/3", "2/3", 0.7935], ["Cl", "3d", 0.8334, 0.1666, 0.7525]], "relaxed_in": "r²SCAN+rVV10", "starting_structure": "a calculated one from the Open Quantum Materials Database"}, "values": {"r²SCAN_gap_without_the_coupling_eV": 0.99, "r²SCAN_gap_with_the_coupling_eV": 0.99, "valence_top_at": "M", "conduction_bottom_at": "M", "valence_spin_splitting_meV": 0, "valence_spin_splitting_coefficient_α_eV_Å": "under 0.05", "conduction_spin_splitting_meV": 0, "conduction_spin_splitting_coefficient_α_eV_Å": "under 0.05"}, "ground_state": {"method": "r²SCAN+rVV10", "program": "dft", "energy_above_hull_meV_per_atom": 3, "magnetic_order": "none"}, "notes_on_the_results": {"notes": ["Without the coupling, neither edge is a threefold level that lies clear of the other bands, so no split-off energy is given.", "Spins at the valence edge: the band's two branches lie within 1 meV of each other. Near M they have no splitting that is linear in k, or one with a coefficient under 0.05 eV Å. The fit gives about 0.032, which is too small to be resolved here.", "Spins at the conduction edge: the band's two branches lie within 1 meV of each other. Near M they have no splitting that is linear in k, or one with a coefficient under 0.05 eV Å. The fit gives about 0.036, which is too small to be resolved here.", "The remaining notes are on the crystal's structure and ground state.", "At its size, the gap in r²SCAN+rVV10 is typically 20 to 40% too narrow, by our tests, and can be under half the real one."]}, "run_times": {"this_property": ["r²SCAN single point, 2 runs (11 atoms): 6 s (48 k-points) and 9 s (162 k-points) on 4 vCPUs (AMD EPYC).", "r²SCAN single point with band energies, 3 runs (11 atoms, 48 k-points): from 12 s (bands at 60 k-points) to 30 s (bands at 56 k-points) on 4 vCPUs, summing to 68 s.", "r²SCAN+SOC single point with band energies (11 atoms, 48 k-points, with a search for the band edges over many further k-points): 19 s on 16 vCPUs (AMD EPYC).", "Together these used 11 vCPU-minutes."]}}